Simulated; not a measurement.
{"film": "hydrogenated amorphous silicon, with 10% H", "guest": "Ag", "charge": "+1", "method": "Plane-wave PAW DFT in our DFT code, at Γ, in fixed periodic cells with one added atom of the guest. Many starts were proposed by a learned potential, and r²SCAN found every structure here, with a cutoff of 330 eV, coarse grids and a held total spin. Energies are single points at those structures, with a free spin and the program's search for lower electronic states, in r²SCAN, r²SCAN+rVV10 and PBEsol at 570 eV, and in HSE06 and DD-PBE0 at 510 eV. (The cutoffs are smooth, and the program's warnings quote their upper ends, 10% higher.) Another method may prefer another site, spin or path than r²SCAN's. DD-PBE0 is PBE0 with 1/ε∞ of exact exchange, here 0.09. A full shell with a wide gap was tested for a magnetic state only in r²SCAN. There is no spin–orbit coupling, and no thermal or zero-point term. A cell's highest filled and lowest empty Kohn–Sham levels are given where they lie at the guest, shifted for its images, which can put them outside the gap.", "cells": "The film is modelled by 6 periodic cells, with no surface, which were chosen from 20 for a low energy, a wide gap and few dangling bonds. First learned NEP potentials quenched them from the melt at a median rate of about 20 K/ps and a chosen density, with springs against gas molecules, and the learned PET-MAD-S 1.6 annealed those. r²SCAN, in an earlier build of our DFT code, then aged each by keeping whichever of over 100 local disturbances lowered it, and r²SCAN+rVV10 relaxed it to zero stress. This record uses 3 of them.", "check_against_measurements": "This has only loose comparisons, with trap-limited diffusion in amorphous silicon without hydrogen. r²SCAN's barriers of Cu⁺, Ag⁺ and Li⁺ are 9%, 27% and 41% under those, and neutral Au's is 29% over. In the method's main check, which it missed, singly charged ions' barriers in SiO₂ and As₂Se₃ were about a quarter too low.", "known_errors": "Cells' barriers scatter by a median 21% of their mean. A missed chain leaves a barrier too high, and a missed site too low. Searched twice as hard from another seed, 11 barriers under 2.8 eV moved by a mean of 7% (37% at worst). Higher ones are usually too high: 11 moved by a mean of 12% (39% at worst), mostly downwards. The RPA, at r²SCAN's structures, differed from 113 full shells' barriers by a mean of 4%, and VASP's r²SCAN from 14 barriers by 1%. In cells four times as large, 9 barriers at charge +1 moved by a mean of 1.4%, and 3 other saddles weren't found again. Real films have rarer and deeper traps, and other defects, than a few small cells do.", "film_alone": {"atoms_in_a_cell": {"H": 12, "Si": 108}, "density_g_per_cm3": 2.16, "r²SCAN_permittivity_at_Γ_as_a_median_of_three_cells": {"static": 11.52, "optical": 11.04}, "gap_at_Γ_eV": {"r²SCAN": 1.27, "r²SCAN+rVV10": 1.26, "PBEsol": 1.04, "HSE06": 1.65, "DD-PBE0": 1.51}}, "definitions": "A cell's barrier is the highest top on the lowest chain of hops found that takes the guest from its lowest site to a site at least 10 Å away, and counts from the lowest site. The search, in r²SCAN, pulled the guest from the low sites in many directions, ran elastic bands between some of them, converged the saddles that mattered, and relaxed to both sides of each. The other methods were run only at the first site and r²SCAN's one or two highest tops, so they can miss their own highest. It's that atom's own barrier, with no field and no other defect. The charge is the whole cell's, and the barrier has no correction for its images. The film's strain energy is that of its atoms as they stand, with the guest taken away, over the untouched film. Its lasting change compares the last site with the first, each emptied and relaxed. Two of the film's atoms count as bonded up to 0.33 Å over their covalent radii's sum, unless both are Si, Ge, B or P and they share two or more N, O or C neighbours. A bond is listed as broken or made only if their distance also changes by over 0.5 Å, and a metal's contacts with metals, Si or Ge aren't listed.", "this_charge's_mean_energy_over_the_stablest_at_mid-gap_eV": {"r²SCAN": 0.07, "HSE06": 0.0}, "mean_barrier_eV": {"r²SCAN": 1.16, "r²SCAN+rVV10": 1.15, "PBEsol": 1.04, "HSE06": 1.17, "DD-PBE0": 1.14}, "methods_spread_percent_of_r²SCAN's": 11, "methods_agree_on_the_cells'_order": true, "rates": {"about": "log₁₀ of the rate a second of such a move, from each method's mean barrier, with an assumed prefactor of 10¹³ a second, no field, and the film and the charge unchanged. An error of 0.2 eV is 1.5 powers of ten at 400 °C.", "100 °C": {"r²SCAN": -2.7, "r²SCAN+rVV10": -2.5, "PBEsol": -1.0, "HSE06": -2.8, "DD-PBE0": -2.4, "r²SCAN's_slowest_and_fastest_cells": [-6.8, 2.6]}, "400 °C": {"r²SCAN": 4.3, "r²SCAN+rVV10": 4.4, "PBEsol": 5.2, "HSE06": 4.2, "DD-PBE0": 4.5, "r²SCAN's_slowest_and_fastest_cells": [2.0, 7.2]}}, "by_cell": {"cell 1": {"search": "177 pulls and 23 bands met 53 sites and 2 converged saddles, in 12,215 force calls, of which the last 4,012 gained little or nothing.", "barrier_eV": {"r²SCAN": 1.47, "r²SCAN+rVV10": 1.47, "PBEsol": 1.24, "HSE06": 1.5, "DD-PBE0": 1.44}, "r²SCAN": {"lowest_site": {"film's_bonds_changed": "none", "neighbours_Å": "Si 2.49, Si 2.66, Si 2.67, Si 2.97, Si 3.06", "cell's_moment_μB": 0, "film's_strain_energy_eV": 0.11, "atoms_within_3.6_Å_of_the_guest_xyz": "Si -0.56 -2.18 -1.06; Si 0.47 2.29 -1.27; Si -1.72 1.32 -1.56; Si 2.45 1.67 -0.08; Si -2.21 0.06 2.11; Si -2.73 1.69 0.50; Si 3.09 -0.32 1.05; Si -0.26 0.92 3.23"}, "highest_top": {"distance_from_the_lowest_site_Å": 4.0, "film's_bonds_changed_since_then": {"broken": {"Si–Si": 1}}, "neighbours_Å": "Si 2.45, Si 2.53, Si 2.57, Si 2.60, Si 2.60, Si 2.93, Si 2.96, Si 3.10", "cell's_moment_μB": 0, "film's_strain_energy_eV": 1.05, "atoms_within_3.6_Å_of_the_guest_xyz": "Si -2.01 -1.31 0.51; Si -0.42 0.87 2.34; Si -0.47 -2.29 -1.07; Si 2.23 1.29 0.33; Si 0.39 2.43 -0.85; Si -1.22 2.51 0.90; Si 2.79 -0.99 0.13; Si 1.26 -2.80 0.42; Si 0.91 -1.38 -2.84; Si -0.76 1.92 -2.81; Si 1.69 1.78 2.54"}, "hops": [{"top_eV": 1.47, "neighbours_at_the_top_Å": "Si 2.45, Si 2.53, Si 2.57, Si 2.60, Si 2.60, Si 2.93, Si 2.96, Si 3.10", "next_site_eV": 1.09, "neighbours_there_Å": "Si 2.43, Si 2.44, Si 2.56, Si 2.66, Si 2.72, Si 2.80, Si 3.07", "guest_moves_Å": 5.0, "film's_largest_move_Å": 0.3, "lesser_sites_passed": 1}, {"top_eV": 1.46, "top_is": "the highest point of a pull or a band, as no saddle converged", "neighbours_at_the_top_Å": "Si 2.36, Si 2.46, Si 2.54, Si 2.62, Si 2.75, Si 2.75, Si 2.78, Si 3.08", "next_site_eV": 0.62, "neighbours_there_Å": "H 2.27, Si 2.55, Si 2.80, Si 2.80, Si 2.88, Si 3.03, Si 3.05", "guest_moves_Å": 4.0, "film's_largest_move_Å": 0.3}, {"top_eV": 1.07, "top_is": "the highest point of a pull or a band, as no saddle converged", "neighbours_at_the_top_Å": "H 1.79, H 2.07, Si 2.62, Si 2.81, Si 3.00, Si 3.06, Si 3.12", "next_site_eV": 0.63, "neighbours_there_Å": "H 2.22, Si 2.58, Si 2.66", "guest_moves_Å": 3.7, "film's_largest_move_Å": 0.2}, {"top_eV": 1.26, "top_is": "the highest point of a pull or a band, as no saddle converged", "neighbours_at_the_top_Å": "H 2.28, Si 2.89, Si 2.99", "next_site_eV": 0.83, "neighbours_there_Å": "H 1.85, H 1.96, Si 2.51, Si 2.56", "guest_moves_Å": 5.5, "film's_largest_move_Å": 0.4, "lesser_sites_passed": 1}], "film's_bonds_changed_at_the_end": "none", "lasting_change_in_the_film_eV": 0.0}}, "cell 2": {"search": "82 pulls and 12 bands met 29 sites and 4 converged saddles, in 4,740 force calls, of which the last 3,694 gained little or nothing.", "barrier_eV": {"r²SCAN": 0.77, "r²SCAN+rVV10": 0.78, "PBEsol": 0.69, "HSE06": 0.78, "DD-PBE0": 0.77}, "r²SCAN": {"lowest_site": {"film's_bonds_changed": "none", "neighbours_Å": "H 2.30, Si 2.56, Si 2.63, Si 2.78, Si 3.14", "cell's_moment_μB": 0, "film's_strain_energy_eV": 0.11, "atoms_within_3.6_Å_of_the_guest_xyz": "H 0.10 0.65 2.20; H 0.78 -2.02 1.29; Si 1.91 1.36 -1.03; Si -1.33 -1.82 -1.35; H -2.08 -0.18 1.74; Si -0.03 2.76 -0.33; Si -0.24 -2.83 0.56; Si -2.98 -0.08 -1.00; Si 3.18 -0.51 -0.24; Si -2.39 2.18 -0.47; Si 1.13 0.06 3.14; Si -3.26 -0.94 1.17"}, "highest_top": {"distance_from_the_lowest_site_Å": 7.6, "film's_bonds_changed_since_then": "none", "neighbours_Å": "H 1.81, Si 2.43, Si 2.54, Si 3.00", "cell's_moment_μB": 0, "film's_strain_energy_eV": 0.53, "atoms_within_3.6_Å_of_the_guest_xyz": "H 0.61 -1.70 0.14; Si -0.51 2.26 0.72; Si 1.93 1.64 -0.09; Si -0.75 -2.40 0.52; H 1.45 -0.60 -2.17; Si -1.97 2.00 -1.08; Si 1.86 0.83 -2.30; Si -2.24 -2.07 -1.27; H -1.31 2.05 -2.41; Si -3.34 0.03 -0.93; H 0.83 1.49 -3.14; Si -1.39 -1.85 2.73"}, "hops": [{"top_eV": 0.47, "top_is": "the highest point of a pull or a band, as no saddle converged", "neighbours_at_the_top_Å": "Si 2.83, Si 2.87, Si 3.06", "next_site_eV": 0.21, "neighbours_there_Å": "H 2.28, Si 2.65, Si 2.76, Si 2.94, Si 2.94, Si 3.06", "guest_moves_Å": 5.7, "film's_largest_move_Å": 0.2, "lesser_sites_passed": 1}, {"top_eV": 0.77, "neighbours_at_the_top_Å": "H 1.81, Si 2.43, Si 2.54, Si 3.00", "next_site_eV": 0.57, "neighbours_there_Å": "H 1.83, H 1.96, Si 2.47, Si 2.64, Si 2.85", "guest_moves_Å": 4.5, "film's_largest_move_Å": 0.4, "lesser_sites_passed": 1}], "film's_bonds_changed_at_the_end": "none", "lasting_change_in_the_film_eV": 0.0}}, "cell 3": {"search": "120 pulls and 11 bands met 62 sites and 2 converged saddles, in 8,740 force calls, of which the last 4,360 gained little or nothing.", "barrier_eV": {"r²SCAN": 1.24, "r²SCAN+rVV10": 1.21, "PBEsol": 1.19, "HSE06": 1.22, "DD-PBE0": 1.22}, "r²SCAN": {"lowest_site": {"film's_bonds_changed": {"broken": {"Si–Si": 4}, "made": {"Si–Si": 4}}, "neighbours_Å": "H 2.00, Si 2.46, Si 2.50, Si 2.59, Si 2.82", "cell's_moment_μB": 0, "film's_strain_energy_eV": -0.78, "atoms_within_3.6_Å_of_the_guest_xyz": "H -1.55 0.52 -1.16; Si 1.13 -1.25 -1.80; Si -0.49 0.21 2.45; Si 0.12 2.37 1.03; Si 2.74 -0.61 -0.27; H -2.84 -1.43 1.28; Si 1.51 -1.01 2.98; Si -2.85 0.63 -1.95; Si 0.60 3.31 -1.16"}, "highest_top": {"distance_from_the_lowest_site_Å": 9.6, "film's_bonds_changed_since_then": "none", "neighbours_Å": "H 1.96, Si 2.52, Si 2.57, Si 3.10", "cell's_moment_μB": 0, "film's_strain_energy_eV": -0.77, "atoms_within_3.6_Å_of_the_guest_xyz": "H 0.73 -0.31 -1.79; Si 0.95 1.39 1.88; H 1.58 1.59 -1.17; Si 1.46 -1.23 1.71; Si -0.42 -1.16 -2.35; Si -2.57 -0.76 -1.56; Si 1.64 2.68 -0.13; H -0.36 1.49 -2.79; Si -0.57 -1.98 2.70; Si 1.35 -3.23 0.38; Si -1.30 1.89 2.72"}, "hops": [{"top_eV": 1.14, "top_is": "the highest point of a pull or a band, as no saddle converged", "neighbours_at_the_top_Å": "Si 2.53, Si 2.58, Si 2.62, Si 2.63, Si 2.71, Si 2.81, Si 2.87, Si 3.11", "next_site_eV": 0.74, "neighbours_there_Å": "Si 2.59, Si 2.67, Si 2.71, Si 2.73, Si 2.76, Si 3.03", "guest_moves_Å": 6.9, "film's_largest_move_Å": 0.3, "lesser_sites_passed": 3}, {"top_eV": 1.13, "top_is": "the highest point of a pull or a band, as no saddle converged", "neighbours_at_the_top_Å": "Si 2.47, Si 2.50, Si 2.56, Si 2.67, Si 2.69, Si 3.01, Si 3.08", "next_site_eV": 0.91, "neighbours_there_Å": "H 2.09, Si 2.55, Si 2.66, Si 2.78, Si 3.00", "guest_moves_Å": 3.3, "film's_largest_move_Å": 0.3}, {"top_eV": 1.24, "neighbours_at_the_top_Å": "H 1.96, Si 2.52, Si 2.57, Si 3.10", "next_site_eV": 0.97, "neighbours_there_Å": "H 1.86, H 1.96, Si 2.41, Si 2.52", "guest_moves_Å": 4.6, "film's_largest_move_Å": 0.4, "lesser_sites_passed": 2}], "film's_bonds_changed_at_the_end": "none", "lasting_change_in_the_film_eV": 0.0}}}, "run_times": ["further relaxations at one charge, in r²SCAN at the searches' cutoff, in our DFT code, 3 runs (121 atoms): 84 to 119 s each on one H200.", "a stretch of the search for hops, in r²SCAN at the searches' cutoff, in our DFT code, 3 runs (121 atoms): 513 to 1,209 s each on one H200.", "bands that could complete a lower chain, in r²SCAN at the searches' cutoff, in our DFT code (121 atoms): 42 s on one H100.", "single points in r²SCAN, with the search for lower states, in our DFT code, 8 runs (120 to 121 atoms): 77 to 438 s each on 8 vCPUs (AMD EPYC).", "single points in r²SCAN, then r²SCAN+rVV10, then PBEsol, with the search for lower states, in our DFT code, 8 runs (121 atoms): 140 to 191 s each on 8 vCPUs (AMD EPYC).", "single points in HSE06, then DD-PBE0, with the search for lower states, in our DFT code, 8 runs (121 atoms): 26 to 39 s each on one H200.", "relaxations of the film with the guest taken out, in r²SCAN at the searches' cutoff, in our DFT code, 3 runs (120 atoms): 864 to 1,285 s each on 4 vCPUs (AMD EPYC)."]}